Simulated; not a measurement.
{"film": "amorphous In–Ga–Zn oxide (In:Ga:Zn = 2:2:1)", "defect": "one added H", "method": "Plane-wave PAW DFT in VASP 6.6.1, with the potentials In_d, Ga_d_GW, Zn, O and H, at 450 eV, in a periodic amorphous cell of about 72 metal atoms, made self-consistent at the one k-point (¼, ¼, ¼). Each run begins with a rough one in PBEsol, which in a charged cell gives a BRMIX warning, as it starts from neutral atoms. Every run is a single point at a structure that r²SCAN relaxed in our DFT code, in a cell that a learned potential had quenched. A defect's structure is a minimum from a search about one site. It needn't be the lowest there, nor its charge the stable one. The cell has one defect for about 100 O, and a uniform background cancels any charge. Its O are matched to the perfect film's by the least movement, which also names any vacant site, and a distance from the defect is from the nearest of that site and its H. r²SCAN and LAK are meta-GGAs, and HSE06 is a screened hybrid. A shift is a core electron's binding energy, as XPS sees it, less its element's mean in the perfect cell. An initial-state shift has no hole, and is that of the depth of r²SCAN's 1s level, for the metals too. A shift with the hole comes from the cost in total energy of taking an electron from one atom's O 1s, In 3d, Ga 2p or Zn 2p shell and out of the cell, while the valence electrons relax, without spin, and the atoms and the other core electrons are held. That cost less the 1s level's depth is set against its mean over eight O, or two atoms of that metal, drawn at random from the perfect cell, and the difference is added to the initial-state shift. A defect's cell is aligned with the perfect one on the levels of the half of the atoms that lie furthest from the defect. The atoms described are any hydroxyl's O, the nearest metal to any H on metal and, where electrons are trapped, the nearby metal or pair of metals whose spheres gain most s electrons in r²SCAN. Beside an H, those must also match the metals that hold the electrons in our DFT code. If that leaves no O or no metal, the most changed one is added, which is that within 4 Å whose 1s level the defect moves most, up or down. In, Ga and Zn count as bonded to O within 2.65, 2.35 and 2.5 Å, and to H within 2.45, 2.2 and 2.25, and H to O within 1.3.", "film's_making": "The film is modelled by 8 cubic, periodic and stoichiometric cells of 168 atoms, with no surface and no hydrogen of their own. A learned potential cooled each from a melt, at 10 K/ps from 1,900 to 700 K, at no pressure. r²SCAN relaxed the cells to zero pressure, though a cube keeps a shear stress of about 1 GPa, and aged them: it put a vacancy (neutral, and +2) or a proton at each O, or a hydride beside each metal atom, relaxed, undid that and relaxed again, and kept any form that was over 0.04 eV lower with no O–O or metal–metal bond. A wider search can still find lower ones. A sputtered or ALD film isn't made so, and its structure may differ.", "known_errors": "An initial-state shift can have the wrong sign beside a defect: in our first 450 or so defects, r²SCAN's hole added 0.4 to 1.0 eV at a hydroxyl, and took 0.3 to 1.0 eV from a metal with trapped electrons, 0.2 ± 0.1 from a hydride's metal and 0.1 ± 0.2 from an O beside a vacancy. Beside a charged defect that was alone, with no free carriers, the shifts would be roughly 0.2 eV higher for each positive charge and lower for each negative one, which can be 100% of them, and that isn't added. The few drawn atoms leave the zero of the shifts with a hole unsure by about 0.04 eV, or 8% of a shift of 0.5 eV. In five defects' cells, a cutoff of 600 eV or four k-points moved r²SCAN's shifts by at most 0.01 eV, or 2% of their mean size. Between gases, such shifts were within about 5% of those of PySCF with all electrons, though each metal had only two or three gases. No larger cell was tried, and no second code has repeated a film.", "lab_check": "Against hydroxyls' measured O 1s shifts in eight crystalline hydroxides and oxyhydroxides, r²SCAN's were 14% (0.16 eV) off on average, mostly too small, which passes our bar of 25%. LAK's and HSE06's were 12% off. In amorphous InGaZnO₄, ZnGa₂O₄ and ZnAl₂O₄, seven separations of O 1s from a metal's line, less the same in that metal's own oxide, were 92% (0.23 eV) off in r²SCAN, which misses that bar, though the sources themselves scatter by 0.1 to 0.3 eV. The shifts of metal–metal bonds in GaSe and InSe had the right sign and were 33% too small, but are too few for a test. No shift at a vacancy or a hydride was checked.", "series": "XPS shifts: added H atoms in amorphous In–Ga–Zn oxide (In:Ga:Zn = 2:2:1)", "cell": {"name": "cell 7, site 162", "atoms_with_no_defect": "In28 Ga28 Zn14 O98", "side_Å": 12.85, "film's_density_g/cm³": 5.88}, "charge": "+1", "hydrogen_is": "a hydroxyl", "atoms_within_4_Å_of_the_defect_or_described_below,_by_their_numbers_in_this_cell,_xyz_in_Å": "H 168: 0.00 0.00 0.00; O 142: -0.39 0.56 0.70; O 162: 1.40 0.32 -1.43; O 155: -1.67 -0.80 -1.25; Ga 36: -0.35 2.38 0.04; O 106: 0.73 -2.32 -0.65; Zn 66: 0.73 0.52 2.41; In 15: -2.56 0.03 0.85; Ga 52: 2.77 0.56 -0.22; In 6: -0.28 0.48 -2.82; O 108: -1.03 2.13 -1.68; Ga 43: -1.06 -2.58 -1.13; O 128: 0.76 -1.36 2.64; Ga 51: 1.96 -1.52 -1.95; O 95: 2.70 0.64 1.70; O 70: 1.34 2.98 0.21; O 86: 3.26 -1.27 -0.42; O 98: -2.46 -1.78 1.79; In 16: -0.68 -2.82 2.03; O 94: -1.73 2.95 1.10; O 105: 0.65 -1.46 -3.39; O 164: 0.20 2.15 3.09; O 133: -3.66 1.22 -0.39", "atoms": [{"line": "O 1s of atom 142", "is": "a hydroxyl's O", "neighbours_(and_how_many_O_each_metal_has)": "Ga at 1.93 Å (4 O), Zn at 2.05 Å (4 O), In at 2.24 Å (6 O); H at 0.980 Å", "from_the_defect_Å": 0.98, "in_the_perfect_film": "Ga at 1.83 Å (4 O), Zn at 1.92 Å (4 O), In at 2.07 Å (5 O)", "moved_from_there_Å": 0.08, "initial-state_shift_in_r²SCAN_eV": 1.27, "of_which_the_change_from_the_perfect_film_eV": 1.87, "shift_with_the_hole_eV": {"r²SCAN": 1.98, "LAK": 2.1, "HSE06": 2.0}}, {"line": "Ga 2p of atom 36", "is": "the most changed metal within 4 Å", "neighbours": "O at 1.80, 1.83, 1.87 and 1.93 Å; nearest metal Ga at 3.05 Å", "from_the_defect_Å": 2.4, "in_the_perfect_film": "O at 1.82, 1.83, 1.86 and 1.89 Å; nearest metal Zn at 3.07 Å", "moved_from_there_Å": 0.08, "initial-state_shift_in_r²SCAN_eV": 0.27, "of_which_the_change_from_the_perfect_film_eV": 0.48, "shift_with_the_hole_eV": {"r²SCAN": 0.31, "LAK": 0.33, "HSE06": 0.33}}], "other_atoms_within_4_Å": {"columns": "the atom (and its neighbours), its distance from the defect in Å, its initial-state shift in r²SCAN, and the change in that from the perfect film, in eV", "rows": ["O 162 (InGa2) 2.03 -0.21 0.22", "O 155 (In3Ga) 2.24 0.07 0.00", "O 106 (InGa2) 2.52 -0.08 0.10", "Zn 66 (4 O) 2.58 0.23 0.48", "In 15 (6 O, was 5 O) 2.70 0.09 0.31", "Ga 52 (4 O) 2.84 0.46 0.01", "In 6 (6 O) 2.87 0.52 0.18", "O 108 (InGa2) 2.90 0.47 0.14", "Ga 43 (4 O) 3.01 0.19 -0.03", "O 128 (In2Zn) 3.06 -0.11 -0.04", "Ga 51 (6 O) 3.16 -0.26 0.09", "O 95 (Ga2Zn2) 3.25 1.14 -0.02", "O 70 (Ga3) 3.27 0.17 0.05", "O 86 (InGa2Zn) 3.52 0.24 -0.05", "O 98 (In3) 3.53 -0.17 -0.06", "In 16 (5 O) 3.54 0.26 -0.06", "O 94 (In2Ga) 3.59 -0.04 0.15", "O 105 (In3Ga) 3.75 0.14 0.13", "O 164 (InZn2) 3.77 -0.52 0.11", "O 133 (InGaZn) 3.88 -0.29 -0.01"]}, "initial-state_shifts_in_r²SCAN_of_the_cell's_97_O_other_than_a_hydroxyl's": {"mean_change_from_the_perfect_film_of_the_13_within_4_Å_eV": 0.06, "greatest_eV": {"here": 1.18, "at_the_same_sites_in_the_perfect_film": 1.21}, "number_over_+0.8_eV": {"here": 4, "at_the_same_sites_in_the_perfect_film": 3}}, "rough_addition_to_the_shifts_beside_the_defect_if_it_were_alone,_with_no_background_or_free_carriers,_as_a_point_charge_in_the_film's_calculated_static_permittivity_eV": 0.21, "mean_seconds_for_one_hole_on_16_vCPUs,_with_the_last_two_starting_from_r²SCAN's_orbitals": {"the start in PBEsol": 270, "r²SCAN": 438, "LAK": 474, "HSE06": 2919}, "run_times": ["r²SCAN ground state, with core levels and field gradients, in VASP, 2 runs (168 to 169 atoms): 500 to 848 s each on 16 vCPUs (AMD EPYC, Intel Xeon).", "single points with a core hole in r²SCAN, then LAK, then HSE06, in VASP, 2 runs (169 atoms): 4,092 to 4,113 s each on 16 vCPUs (AMD EPYC, Intel Xeon).", "LAK ground state, with core levels and field gradients, in VASP (169 atoms): 896 s on 16 vCPUs (Intel Xeon).", "HSE06 ground state, with core levels and field gradients, in VASP (169 atoms): 2,837 s on 16 vCPUs (Intel Xeon)."]}